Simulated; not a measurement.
{"step": "Nb(CH3O)3* → Nb(CH3O)2* + CH3O*", "face": "NbSi₂(10-12)", "about": "Part of a network of reactions for the thermal atomic layer deposition of NbSi2 on itself. The slab was cut from the crystal at rev-vdW-DF2's lattice (a = 4.810, c = 6.607 Å), and is 7.6 Å thick, with its lowest 52% of atoms held and Si outermost. In rev-vdW-DF2 it had the lowest surface energy, by only 1 to 3%, of 24 endings of 6 low-index faces that aren't polar, each in its smallest cell, at chemical potentials midway between those of the film's equilibria with its two neighbouring solids. In rev-vdW-DF2's tests of this slab with Cl, CO and an adatom, a finer k-mesh than the energies' moved an energy of adsorption by up to 0.006 eV (0.5%), a wider cell (where the site was the same) by 0.01 eV (1.0%), and more held layers by 0.03 eV (2.5%), where the percentages are of those energies' mean size.", "method": "Plane-wave PAW DFT in our DFT code. rev-vdW-DF2 made the structures and vibrations, from starts that learned potentials proposed, and r²SCAN+rVV10, optB88-vdW and RPBE are single points on those structures. optB88-vdW is close kin to rev-vdW-DF2, so their agreement shows little, and RPBE has no dispersion, so it binds large fragments too weakly. A star marks what is adsorbed. Each fragment is alone in its cell on a clean face, where a film that grows is crowded and rough. Energies are electronic, with no zero-point energy unless they say so. The slab is Nb27Si60, with its lowest 45 atoms held, in a cell of 1.53 nm² by 25 Å, with a dipole correction. Its k-mesh is 2×2 shifted for structures and 3×3 shifted for energies, which are extrapolated from a Gaussian smearing of 0.2 eV. Each energy had a search for lower electronic states. rev-vdW-DF2's also tested for a magnet, and the other methods have spin only where it found one. Wavenumbers are with the slab held still, so by the reduced mass the stretch of a bond to one of its atoms is too low, by up to about half where that atom is much the lighter. Reactants and products are each at their lowest found, and apart, from runs that aren't among those timed here. Atoms count as bonded within 1.22 times the sum of their covalent radii plus 0.1 Å, and hollows of different stacking aren't told apart.", "search": "The learned potential PET-MAD began 18 scans and 40 guesses with the bonds half made, and refined the lowest, which it also tried at 24 other places. Another learned potential climbed from 32 copies of the lowest tops. DFT tried 4 of the lowest paths, and a lower one may exist. Moves between sites and conformers are taken to be faster than the step. One calculator jumped between all these structures, which is the likely cause of any warning on its trajectory's energy.", "known_errors": ["Against 15 barriers of small molecules on Ru, Rh, Ir and NiAl, derived from measurements (three are those of functionals that match molecular beams, one of them RPBE), the mean absolute error was 0.41 eV (46% of the mean size) in rev-vdW-DF2, 0.50 (55%) in r²SCAN+rVV10, 0.35 (39%) in optB88-vdW and 0.16 (18%) in RPBE. On average rev-vdW-DF2 put the 7 from the gas 0.56 eV (77%) too low, the 5 splittings on the surface 0.29 eV (31%) too low and the 3 recombinations 0.28 eV (22%) too high. In rev-vdW-DF2, 29 differences between them of over 0.2 eV (0.87 on average) were 58% off, and 86% had the right sign. So rev-vdW-DF2 missed our pass mark (0.2 eV and 25%, with differences under 50% off and 85% right in sign). RPBE met it. Trends between faces are barely tested. No measured case had a halogen, a precursor or a large ligand, or was on Mo or a silicide.", "In all 26 whole reactions that were checked against tabulated enthalpies (of metal halides, carbonyls and RuO₄), all four methods put the way from the gaseous precursor to the film too far uphill, by a mean 1.6 to 1.9 eV a molecule (47% to 57% of the mean size). Their spread doesn't show this error, and how it's shared among the steps is unknown.", "A random 162 steps were searched again on PET-MAD alone, about three times as hard and from another seed. In rev-vdW-DF2 its top was over 0.1 eV lower (about 14% of a typical barrier) in 24, and that much higher in 11. Only 10 of the lower ones were converged saddles that lead to the products, and those were at most 0.5 eV lower.", "As a test of the program alone, VASP made r²SCAN+rVV10 single points on the same structures for 1099 steps of smaller fragments without spin. Its barriers differed from our DFT code's by a mean 0.004 eV (0.6% of their mean size), and by at most 0.03."], "outcome": "The top is a saddle that was converged on DFT's forces, with a negative curvature along its mode. DFT relaxations from its two sides gave the structures before and after it. Those could stop at 0.05 eV/Å, so either may be a shelf and no true minimum.", "top_above_the_reactants_eV": {"rev-vdW-DF2": 0.28, "r²SCAN+rVV10": 0.02, "optB88-vdW": 0.22, "RPBE": 0.34, "range": "0.32 eV, 149% of their mean size (0.26 eV without RPBE)"}, "reaction_energy_eV": {"rev-vdW-DF2": -0.41, "r²SCAN+rVV10": -0.5, "optB88-vdW": -0.39, "RPBE": -0.59, "range": "0.20 eV, 42% of their mean size (0.11 eV without RPBE)", "signs": "agree"}, "rates": {"about": "By transition-state theory, at kT/h over the highest in free energy of the top and the two sides, with no tunnelling, diffusion or count of equivalent paths. Where two fragments meet, a constant is per site, and is to be multiplied by both coverages. The adsorbate's atoms vibrate harmonically on a rigid slab, with imaginary modes and those under 50 cm⁻¹ raised to that, which understates the entropy of what is loosely bound.", "°C": [200, 300, 400], "forward": {"rev-vdW-DF2_zero_point_change_to_the_top_eV": -0.02, "rev-vdW-DF2_prefactor_over_the_top_at_300_°C_per_s": "7.9e+12", "log10_rate_constant_per_s": {"rev-vdW-DF2": [10.2, 10.7, 11.0], "r²SCAN+rVV10": [12.9, 12.9, 13.0], "optB88-vdW": [10.8, 11.2, 11.4], "RPBE": [9.4, 10.1, 10.5], "range": [3.5, 2.8, 2.5], "range_without_RPBE": [2.7, 2.2, 2.0]}}, "backward": {"rev-vdW-DF2_zero_point_change_to_the_top_eV": -0.02, "rev-vdW-DF2_prefactor_over_the_top_at_300_°C_per_s": "1.3e+12", "log10_rate_constant_per_s": {"rev-vdW-DF2": [5.1, 6.3, 7.2], "r²SCAN+rVV10": [6.8, 7.7, 8.4], "optB88-vdW": [5.8, 6.9, 7.7], "RPBE": [2.3, 4.1, 5.3], "range": [4.5, 3.6, 3.1], "range_without_RPBE": [1.7, 1.4, 1.2]}}}, "in_rev-vdW-DF2": {"apart": {"Nb(CH3O)3*": "Nb to 2 Nb and 5 Si; O to 1 Nb; O to 1 Si", "Nb(CH3O)2*": "Nb to 2 Nb and 5 Si; O to 1 Si", "CH3O*": "O to 1 Nb and 1 Si"}, "along_the_path": {"before": {"eV_against_the_top_on_the_structures_mesh": -0.06, "parting_Nb1–O6_Å": 2.3, "bonded": "Nb to 2 Nb and 4 Si; O to 1 Si; O to 1 Nb"}, "top": {"eV_against_the_top_on_the_structures_mesh": 0.0, "parting_Nb1–O6_Å": 2.65, "bonded": "Nb to 2 Nb and 4 Si; O to 1 Si; O to 1 Nb"}, "after": {"eV_against_the_top_on_the_structures_mesh": -0.25, "parting_Nb1–O6_Å": 3.42, "bonded": "Nb to 2 Nb and 4 Si; O to 1 Nb and 1 Si; O to 1 Nb"}}, "at_the_top": {"bonds_to_the_slab_Å": {"Nb1–Si(s)": [2.56, 2.57, 2.76, 2.87], "Nb1–Nb(s)": [3.12, 3.17], "O6–Si(s)": [1.75], "O16–Nb(s)": [2.15]}, "own_bonds_Å": {"Nb1–O6": 2.65, "C2–O6": 1.45, "Nb1–O11": 1.9, "C7–O11": 1.41, "Nb1–O16": 2.08, "C12–O16": 1.43}, "bader_charge_e": -0.48, "bader_charges_e": {"Nb1": 1.5, "C2": 0.42, "O6": -1.33, "C7": 0.52, "O11": -1.1, "C12": 0.48, "O16": -1.17}, "work_function_eV": {"clean": 4.98, "with_it": 3.95}, "d_band_centre_of_the_bonded_atoms_when_clean_eV": 0.64, "largest_move_of_a_slab_atom_Å": 1.13, "wavenumbers_cm-1": "120i 47 61 82 87 101 104 114 143 150 163 164 180 195 219 240 252 324 433 457 510 949 1010 1087 1113 1124 1126 1133 1136 1148 1405 1409 1416 1418 1424 1426 1429 1434 1437 2881 2899 2911 2956 2965 2983 2988 2991 3019", "structure_Å": "Nb1 0.00 0.00 0.97; C2 1.80 -2.76 1.77; H3 1.06 -3.30 2.38; H4 2.18 -1.88 2.32; H5 2.65 -3.43 1.53; O6 1.14 -2.35 0.55; C7 0.77 2.03 3.32; H8 1.71 2.43 2.90; H9 -0.01 2.80 3.22; H10 0.91 1.78 4.38; O11 0.39 0.88 2.60; C12 -1.87 -2.06 2.45; H13 -2.88 -1.85 2.83; H14 -1.79 -3.13 2.18; H15 -1.12 -1.83 3.23; O16 -1.62 -1.25 1.30; Si(s) -0.19 -0.03 -1.60; Nb(s) 0.61 2.53 -0.75; Nb(s) -2.54 -1.02 -0.63; Si(s) 1.84 -1.28 -0.64; Si(s) 2.52 0.98 0.02; Si(s) -1.80 1.56 0.03"}}, "notes_on_the_results": {"doubts": ["The top moves an atom of the slab by 1.13 Å, so it doesn't simply lie on the face as that was cut."]}, "run_times": ["a search for a fragment's poses with the learned potential PET-MAD (103 atoms): 770 s on 16 vCPUs (AMD EPYC).", "a search for a step's saddles with the learned potential PET-MAD (103 atoms): 1,202 s on 16 vCPUs (AMD EPYC).", "rev-vdW-DF2 search for a saddle and its ends in our DFT code, with the learned potential PET-MAD choosing the steps, 2 runs (103 atoms): 1,270 to 4,187 s each on 16 vCPUs (AMD EPYC, Intel Xeon).", "rev-vdW-DF2 relaxation of a slab in our DFT code (87 atoms): 33 s on 16 vCPUs (AMD EPYC).", "rev-vdW-DF2 single point on a slab in our DFT code, with a search for lower electronic states, 3 runs (87 to 103 atoms): 16 to 2,060 s each on 16 vCPUs (AMD EPYC, Intel Xeon).", "r²SCAN+rVV10 single point on a slab in our DFT code, with a search for lower electronic states, 2 runs (87 to 103 atoms): 89 to 267 s each on 16 vCPUs (AMD EPYC, Intel Xeon).", "optB88-vdW single point on a slab in our DFT code, with a search for lower electronic states, 2 runs (87 to 103 atoms): 48 to 66 s each on 16 vCPUs (AMD EPYC).", "RPBE single point on a slab in our DFT code, with a search for lower electronic states, 2 runs (87 to 103 atoms): 24 to 35 s each on 16 vCPUs (AMD EPYC).", "searches for saddles and their ends with a learned potential, and not DFT (103 atoms): 11 s on one shared H100.", "rev-vdW-DF2 force constants of an adsorbate by finite differences in our DFT code, 3 runs (103 atoms): 436 to 1,752 s each on 16 vCPUs (AMD EPYC, Intel Xeon)."]}